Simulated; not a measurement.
{"formula": "LiMnGeO4", "space_group": "Imma", "property": "orbital make-up of the electronic states", "method": {"name": "r²SCAN+U (U = 1.7 eV on Mn), with Löwdin's projections of the states", "program": "our DFT code", "known_error": "In our tests on eleven compounds of Cr to Ni, VASP's U, which acts on other orbitals than our DFT code's, gave the d states 1 to 9 points more of the valence edge, in one made the lowest empty state another band's, and moved the d states' centre up by up to 0.4 eV and the anion's p down by up to 0.6 in the five where those were compared, while another choice of orbitals often changes a share by 10 to 60% of itself."}, "notes": ["Our DFT code projects the states on free atoms' orbitals, made orthogonal by Löwdin's method, and our own script averages over energy, so counts and shares are approximate.", "A shell's centre is the mean energy of the middle 80% of its filled states, over all its element's atoms, and its marks are the means around their 10% and 90% points. Its count includes its share of the bonds, so a formally empty shell has one too.", "What a shell has below the lowest energy that is counted, as in the 2s bands of N, O and F, is left out, so its count can be short.", "Energies are from the valence-band top, and states are counted down to −12 eV, or −17 for Ge 4s. A shell may have gaps between its marks, so its centre is a mean and needn't be a level. Weight in a distant band can pull a mark far out, and the centre too.", "The U lowers the filled states of the shell that it acts on and raises the empty ones, so these figures depend on its size.", "The shares of the highest filled and the lowest empty state are means over any states that are degenerate with them. Those within 0.3 eV can differ, since a flatter band nearby can outweigh that state.", "The rest of the states lies in shells that aren't named, such as most elements' outer s, or in no orbital, as between the atoms. Most metals' empty p shells aren't projected on, so their neighbours' counts and shares take in part of that weight.", "The remaining notes are on the crystal's structure and ground state.", "In our tests on oxides, the gap in r²SCAN with a U missed measured ones by 0.5 eV on average, and was about as often too wide as too narrow.", "r²SCAN+U can choose the wrong magnetic order, or give one to a crystal that really has none."], "caution": "The crystal's structure or ground state is in some doubt; see the notes after the results.", "structure": {"cell": {"a": 5.649, "b": 5.732, "c": 8.77}, "sites": [["Li", "4e", 0, 0.25, 0.6145], ["Mn", "4a", 0, 0, 0], ["Ge", "4c", 0.25, 0.25, 0.25], ["O", "8h", 0, 0.0295, 0.2519], ["O", "8i", 0.2277, 0.25, 0.0283]], "relaxed_in": "r²SCAN+U (U = 1.7 eV on Mn)", "starting_structure": "a guess, made by putting other elements into another crystal's structure, and relaxing or resizing it with learned potentials"}, "values": {"filled_shells": {"Mn 3d": {"electrons_per_atom": 4.9, "centre_eV": -4.06, "lower_mark_eV": -6.5, "upper_mark_eV": -1.5}, "Ge 4s": {"electrons_per_atom": 0.6, "centre_eV": -8.55, "lower_mark_eV": -9.5, "upper_mark_eV": -6.7}, "Ge 4p": {"electrons_per_atom": 0.9, "centre_eV": -5.72, "lower_mark_eV": -6.8, "upper_mark_eV": -3.6}, "O 2p": {"electrons_per_atom": 5.1, "centre_eV": -3.92, "lower_mark_eV": -6.8, "upper_mark_eV": -2.1}}, "shares_within_0.3_eV_of_the_valence_band_top_percent": {"O 2p": 58, "Mn 3d": 39, "the rest": 3}, "shares_within_0.3_eV_of_the_conduction_band_bottom_percent": {"Mn 3d": 54, "O 2p": 40, "Ge 4p": 1, "the rest": 5}, "shares_of_the_highest_filled_state_percent": {"O 2p": 61, "Mn 3d": 36, "the rest": 3}, "shares_of_the_lowest_empty_state_percent": {"Mn 3d": 55, "O 2p": 37, "Ge 4p": 1, "the rest": 7}}, "ground_state": {"method": "r²SCAN+U", "program": "our DFT code", "energy_above_hull_meV_per_atom": 0, "magnetic_order": "antiferromagnetic"}, "notes_on_the_results": {"notes": ["The remaining notes are on the crystal's structure and ground state.", "The electrons with a U may settle in several states, and this is the lowest that a search found in this cell."]}, "run_times": {"this_property": ["Our DFT code, r²SCAN+U single point with density of states (14 atoms, 6×6×6 k-mesh, 13×13×13 k-mesh for the density of states, spin-polarised): 96 s on 16 vCPUs (Intel Xeon)."]}}